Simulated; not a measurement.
{"formula": "La2BC2", "space_group": "C2/m", "property": "electric field gradients and quadrupole couplings", "method": {"name": "r²SCAN", "program": "dft", "known_error": "In our tests on 74 crystals, 83 quadrupole couplings of various elements lay typically 10% from the measured ones, and within 25% four times in five, though small ones can be far off."}, "notes": ["The gradients are for atoms at rest. Vzz is the tensor's principal value of largest size. A coupling is the size of eQVzz/h, for the isotope's tabulated quadrupole moment Q (Stone, IAEA, INDC(NDS)-0833, 2021)."], "caution": "Some of these results are doubtful; see the notes after them.", "structure": {"cell": {"a": 5.612, "b": 5.564, "c": 5.936, "beta": 110.67}, "sites": [["La", "4i", 0.3318, 0, 0.7146], ["B", "2a", 0, 0, 0], ["C", "4i", 0.1475, 0, 0.2612]], "relaxed_in": "r²SCAN", "starting_structure": "a calculated one from the Open Quantum Materials Database"}, "values": {"sites": {"La": {"Vzz_1e21_V_per_m2": 22.3, "asymmetry": 0.08, "isotope": "139La", "quadrupole_coupling_size_MHz": 111, "highest_NQR_line_MHz": 23.8}, "B": {"Vzz_1e21_V_per_m2": -3.05, "asymmetry": 0.01, "Vzz_axis": "towards a neighbouring C", "isotope": "11B", "quadrupole_coupling_size_MHz": 3.0, "highest_NQR_line_MHz": 1.5}, "C": {"Vzz_1e21_V_per_m2": -1.74, "asymmetry": 0.23}}}, "ground_state": {"method": "r²SCAN", "program": "dft", "energy_above_hull_meV_per_atom": 0, "magnetic_order": "none"}, "notes_on_the_results": {"notes": ["By Löwdin's projections, B's p orbital along the axis of Vzz holds 0.93 electrons, and the two across it 0.73 each on average. These counts move charge from anions to cations, so they compare only between sites with like neighbours, and to about 0.03 electron. In our tests such counts followed large changes of a gradient, but not always those of about 10%.", "At La and C, a coarser mesh of k-points may change the gradient by up to a quarter, or by 0.04 × 10²¹ V/m² where it is small."]}, "run_times": {"this_property": ["r²SCAN single point with electric field gradients, 2 runs (5 atoms): 9 s (2,160 k-points) and 11 s (4,875 k-points) on 16 vCPUs (AMD EPYC).", "r²SCAN single point (5 atoms, 1,080 k-points): 27 s on 4 vCPUs (AMD EPYC).", "Together these used 7.1 vCPU-minutes."]}}